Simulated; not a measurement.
{"formula": "LaNb2O6", "space_group": "C2/m", "property": "electric field gradients and quadrupole couplings", "method": {"name": "r²SCAN", "program": "dft", "known_error": "In our tests on 74 crystals, 83 quadrupole couplings of various elements lay typically 10% from the measured ones, and within 25% four times in five, though small ones can be far off."}, "notes": ["The gradients are for atoms at rest. Vzz is the tensor's principal value of largest size. A coupling is the size of eQVzz/h, for the isotope's tabulated quadrupole moment Q (Stone, IAEA, INDC(NDS)-0833, 2021). A site's number counts its element's sites in the structure's order."], "caution": "Some of these results are doubtful; see the notes after them.", "values": {"sites": {"La": {"Vzz_1e21_V_per_m2": 23.9, "asymmetry": 0.06, "isotope": "139La", "quadrupole_coupling_size_MHz": 119, "highest_NQR_line_MHz": 25.5}, "Nb": {"Vzz_1e21_V_per_m2": -4.66, "asymmetry": 0.81, "Vzz_axis": "at 13° to its shortest bond (to O)", "isotope": "93Nb", "quadrupole_coupling_size_MHz": 36.0, "highest_NQR_line_MHz": 5.68}, "O1": {"Vzz_1e21_V_per_m2": 1.17, "asymmetry": 0.05, "isotope": "17O", "quadrupole_coupling_size_MHz": 0.722, "highest_NQR_line_MHz": 0.216}, "O2": {"Vzz_1e21_V_per_m2": -2.31, "asymmetry": 0.8, "isotope": "17O", "quadrupole_coupling_size_MHz": 1.43, "highest_NQR_line_MHz": 0.391}, "O3": {"Vzz_1e21_V_per_m2": 2.31, "asymmetry": 0.71, "isotope": "17O", "quadrupole_coupling_size_MHz": 1.43, "highest_NQR_line_MHz": 0.397}}}, "structure": {"cell": {"a": 9.614, "b": 4.064, "c": 7.246, "beta": 115.12}, "sites": [["La", "2a", 0, 0, 0], ["Nb", "4i", 0.1837, 0, 0.5978], ["O", "4i", 0.0121, 0, 0.679], ["O", "4i", 0.3042, 0, 0.4044], ["O", "4i", 0.3432, 0, 0.8624]], "relaxed_in": "r²SCAN", "starting_structure": "a calculated one from the Alexandria database"}, "ground_state": {"method": "r²SCAN", "program": "dft", "energy_above_hull_meV_per_atom": 70, "magnetic_order": "none"}, "notes_on_the_results": {"notes": ["By Löwdin's projections, Nb's d orbitals hold 3.18 electrons, and dxy + dx²−y² − (dxz + dyz)/2 − dz² is +0.14, with z along the axis of Vzz. These counts move charge from anions to cations, so they compare only between sites with like neighbours, and to about 0.03 electron. A positive imbalance makes Vzz more positive, but uneven p orbitals, which aren't counted, often outweigh it.", "At La, O1, O2 and O3, a coarser mesh of k-points may change the gradient by up to a quarter, or by 0.04 × 10²¹ V/m² where it is small.", "Where the asymmetry is near 1, Vzz's sign and axis say little."]}, "run_times": {"this_property": ["r²SCAN single point with electric field gradients, 2 runs (9 atoms): 15 s (1,536 k-points) and 29 s (3,200 k-points) on 16 vCPUs (AMD EPYC).", "r²SCAN single point (9 atoms, 720 k-points): 12 s on 16 vCPUs (AMD EPYC).", "Together these used 15 vCPU-minutes."]}}